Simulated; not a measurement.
{"formula": "Sc2IrSi3", "space_group": "Cm", "property": "Mössbauer parameters", "of": {"nucleus": "193Ir"}, "method": {"name": "r²SCAN", "program": "dft", "known_error": "These runs use's own PAW data, which differ from the ground state's."}, "notes": ["Spin–orbit coupling is left out, which can move the gradients at and beside Ir. In our tests it moved some heavy elements' by next to nothing, and Bi's in Bi₂Se₃ by over half.", "Where the asymmetry is near 1, the signs and Vzz's axis say little."], "structure": {"cell": {"a": 9.58, "b": 4.123, "c": 6.468, "beta": 130.31}, "sites": [["Sc", "2a", 0, 0, 0], ["Sc", "2a", 0.1118, 0, 0.6091], ["Ir", "2a", 0.3826, 0, 0.5689], ["Si", "2a", 0.3864, 0, 0.1958], ["Si", "2a", 0.692, 0, 0.9659], ["Si", "2a", 0.7202, 0, 0.3948]], "relaxed_in": "r²SCAN", "starting_structure": "a calculated one from the Alexandria database"}, "values": {"sites": {"Ir": {"isomer_shift_mm_per_s": 0.92, "quadrupole_splitting_mm_per_s": -1.74, "Vzz_1e21_V_per_m2": -10.2, "asymmetry": 0.84, "Vzz_axis": "along b"}}}, "ground_state": {"method": "r²SCAN", "program": "dft", "energy_above_hull_meV_per_atom": 80, "magnetic_order": "none"}, "notes_on_the_results": {"notes": ["The parameters are for atoms at rest. Velocities are for the γ ray of 73 keV. The splitting has the sign of eQVzz, for the ground level's tabulated quadrupole moment Q of +751 mb (Stone, IAEA, INDC(NDS)-0833, 2021).", "By Löwdin's projections in the DFT code, Ir's d orbitals hold 8.16 electrons, and dxy + dx²−y² − (dxz + dyz)/2 − dz² is −0.01, with z along the axis of Vzz. These counts move charge from anions to cations, so they compare only between sites with like neighbours, and to about 0.03 electron. A positive imbalance makes Vzz more positive, but uneven p orbitals, which aren't counted, often outweigh it.", "The isomer shift is against Ir metal, from the density at the nucleus by a straight line that is fitted to the measured shifts of 7 sites. So few sites make the known error itself unsure, and five of them are complex ions, which we calculated in salts of our own choice."]}, "run_times": {"this_property": ["r²SCAN single point with electric field gradients (6 atoms, 4,400 k-points): 1.9 min on 4 vCPUs (Intel Xeon).", "r²SCAN single point with electric field gradients on a coarser k-mesh as a check (6 atoms, 2,112 k-points): 48 s on 4 vCPUs (Intel Xeon).", "r²SCAN single point (6 atoms, 1,008 k-points): 37 s on 4 vCPUs (AMD EPYC).", "Together these used 13 vCPU-minutes."]}}